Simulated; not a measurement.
{"step": "Ru(CH3NC(CH3)NCH2)(Me-amd)(CO)2* → Ru(Me-amd)(CO)2* + CH3NC(CH3)NCH2*", "abbreviations": {"Me-amd": "N,N'-dimethylacetamidinate, C4H9N2"}, "face": "Ru(0001)", "about": "Part of a network of reactions for the thermal atomic layer deposition of Ru on itself. The slab was cut from the crystal at rev-vdW-DF2's lattice (a = 2.711, c = 4.276 Å), and is 6.4 Å thick, with its lowest 50% of atoms held. In rev-vdW-DF2's tests of this slab with Cl, CO and an adatom, a finer k-mesh than the energies' moved an energy of adsorption by up to 0.01 eV (0.5%), a wider cell (where the site was the same) by 0.01 eV (0.6%), and more held layers by 0.07 eV (3.3%), where the percentages are of those energies' mean size.", "method": "Plane-wave PAW DFT in our DFT code. rev-vdW-DF2 made the structures and vibrations, from starts that learned potentials proposed, and r²SCAN+rVV10, optB88-vdW and RPBE are single points on those structures. optB88-vdW is close kin to rev-vdW-DF2, so their agreement shows little, and RPBE has no dispersion, so it binds large fragments too weakly. A star marks what is adsorbed. Each fragment is alone in its cell on a clean face, where a film that grows is crowded and rough. Energies are electronic, with no zero-point energy unless they say so. The slab is Ru100, with its lowest 50 atoms held, in a cell of 1.59 nm² by 25 Å, with a dipole correction. Its k-mesh is 2×2 shifted for structures and 3×3 shifted for energies, which are extrapolated from a Gaussian smearing of 0.2 eV. Each energy had a search for lower electronic states. rev-vdW-DF2's also tested for a magnet, and the other methods have spin only where it found one. Wavenumbers are with the slab held still, so by the reduced mass the stretch of a bond to one of its atoms is too low, by up to about half where that atom is much the lighter. Reactants and products are each at their lowest found, and apart, from runs that aren't among those timed here. Atoms count as bonded within 1.22 times the sum of their covalent radii plus 0.1 Å, and hollows of different stacking aren't told apart.", "search": "The learned potential PET-MAD began 32 scans, and refined the lowest, which it also tried at 24 other places. Another learned potential climbed from 32 copies of the lowest tops. A second search began from a low pose of Ru(CH3NC(CH3)NCH2)(Me-amd)(CO)2* that DFT had relaxed. DFT tried 2 of the lowest paths, and a lower one may exist. Moves between sites and conformers are taken to be faster than the step. One calculator jumped between all these structures, which is the likely cause of any warning on its trajectory's energy.", "known_errors": ["Against 15 barriers of small molecules on Ru, Rh, Ir and NiAl, derived from measurements (three are those of functionals that match molecular beams, one of them RPBE), the mean absolute error was 0.41 eV (46% of the mean size) in rev-vdW-DF2, 0.50 (55%) in r²SCAN+rVV10, 0.35 (39%) in optB88-vdW and 0.16 (18%) in RPBE. On average rev-vdW-DF2 put the 7 from the gas 0.56 eV (77%) too low, the 5 splittings on the surface 0.29 eV (31%) too low and the 3 recombinations 0.28 eV (22%) too high. In rev-vdW-DF2, 29 differences between them of over 0.2 eV (0.87 on average) were 58% off, and 86% had the right sign. So rev-vdW-DF2 missed our pass mark (0.2 eV and 25%, with differences under 50% off and 85% right in sign). RPBE met it. Trends between faces are barely tested. No measured case had a halogen, a precursor or a large ligand, or was on Mo or a silicide.", "In all 26 whole reactions that were checked against tabulated enthalpies (of metal halides, carbonyls and RuO₄), all four methods put the way from the gaseous precursor to the film too far uphill, by a mean 1.6 to 1.9 eV a molecule (47% to 57% of the mean size). Their spread doesn't show this error, and how it's shared among the steps is unknown.", "A random 162 steps were searched again on PET-MAD alone, about three times as hard and from another seed. In rev-vdW-DF2 its top was over 0.1 eV lower (about 14% of a typical barrier) in 24, and that much higher in 11. Only 10 of the lower ones were converged saddles that lead to the products, and those were at most 0.5 eV lower.", "As a test of the program alone, VASP made r²SCAN+rVV10 single points on the same structures for 1099 steps of smaller fragments without spin. Its barriers differed from our DFT code's by a mean 0.004 eV (0.6% of their mean size), and by at most 0.03."], "outcome": "On the lowest proposed path DFT found no saddle, and its start relaxed straight to the products. The top is no stationary point: DFT relaxed it with its reacting coordinates held where PET-MAD's path was highest, and with springs on any other bond within the adsorbate that was about to part.", "top_above_the_reactants_eV": {"r²SCAN+rVV10": 0.33, "optB88-vdW": 0.35, "RPBE": 0.45}, "reaction_energy_eV": {"rev-vdW-DF2": -0.6, "r²SCAN+rVV10": -0.55, "optB88-vdW": -0.51, "RPBE": -0.68, "range": "0.17 eV, 29% of their mean size (0.09 eV without RPBE)", "signs": "agree"}, "rates": {"about": "By transition-state theory, at kT/h over the highest in free energy of the top and the two sides, with no tunnelling, diffusion or count of equivalent paths. Where two fragments meet, a constant is per site, and is to be multiplied by both coverages. The adsorbate's atoms vibrate harmonically on a rigid slab, with imaginary modes and those under 50 cm⁻¹ raised to that, which understates the entropy of what is loosely bound.", "°C": [200, 300, 400], "forward": {"rev-vdW-DF2_zero_point_change_to_the_top_eV": -0.06, "rev-vdW-DF2_prefactor_over_the_top_at_300_°C_per_s": "4.2e+12", "log10_rate_constant_per_s": {"rev-vdW-DF2": [9.9, 10.4, 10.7], "r²SCAN+rVV10": [9.8, 10.3, 10.7], "optB88-vdW": [9.6, 10.1, 10.5], "RPBE": [8.5, 9.2, 9.8], "range": [1.4, 1.2, 0.9], "range_without_RPBE": [0.3, 0.3, 0.2]}}, "backward": {"rev-vdW-DF2_zero_point_change_to_the_top_eV": 0.01, "rev-vdW-DF2_prefactor_over_the_top_at_300_°C_per_s": "7.6e+11", "log10_rate_constant_per_s": {"rev-vdW-DF2": [2.0, 3.7, 4.9], "r²SCAN+rVV10": [2.5, 4.1, 5.2], "optB88-vdW": [2.6, 4.2, 5.4], "RPBE": [-0.3, 1.8, 3.3], "range": [2.9, 2.4, 2.1], "range_without_RPBE": [0.6, 0.5, 0.5]}}}, "in_rev-vdW-DF2": {"apart": {"Ru(CH3NC(CH3)NCH2)(Me-amd)(CO)2*": "Ru to 2 Ru; C to 1 Ru (×2); N to 2 Ru; N to 1 Ru (×3)", "Ru(Me-amd)(CO)2*": "Ru to 3 Ru; N to 1 Ru (×2); C to 1 Ru; C to 3 Ru", "CH3NC(CH3)NCH2*": "C to 1 Ru; N to 2 Ru; N to 1 Ru"}, "along_the_path": {"top": {"eV_against_the_top_on_the_structures_mesh": 0.0, "parting_Ru1–N11_Å": 2.75, "bonded": "Ru to 3 Ru; C to 1 Ru (×3); N to 2 Ru; N to 1 Ru (×3)"}, "after": {"eV_against_the_top_on_the_structures_mesh": -0.19, "parting_Ru1–N11_Å": 3.85, "bonded": "Ru to 3 Ru; C to 1 Ru (×2); N to 2 Ru; N to 1 Ru (×3); C to 3 Ru; O to 1 Ru"}}, "at_the_top": {"bonds_to_the_slab_Å": {"Ru1–Ru(s)": [2.62, 2.67, 3.15], "C2–Ru(s)": [2.16], "N5–Ru(s)": [2.12, 2.24], "N11–Ru(s)": [2.15], "N20–Ru(s)": [2.13], "C21–Ru(s)": [2.19], "N26–Ru(s)": [2.1], "C31–Ru(s)": [2.05]}, "own_bonds_Å": {"C2–N5": 1.46, "N5–C6": 1.36, "C6–C7": 1.5, "C6–N11": 1.34, "N11–C12": 1.48, "Ru1–N20": 2.06, "C16–N20": 1.46, "N20–C21": 1.47, "C21–C22": 1.51, "Ru1–N26": 2.06, "C21–N26": 1.49, "N26–C27": 1.47, "Ru1–C31": 2.02, "C31–O32": 1.22, "Ru1–C33": 1.88, "C33–O34": 1.17}, "bader_charge_e": -1.23, "bader_charges_e": {"Ru1": 0.83, "C2": 0.13, "N5": -1.1, "C6": 0.94, "C7": 0.01, "N11": -1.07, "C12": 0.31, "C16": 0.31, "N20": -0.96, "C21": 0.42, "C22": 0.02, "N26": -0.92, "C31": 0.59, "O32": -1.12, "C33": 0.85, "O34": -1.13}, "work_function_eV": {"clean": 5.29, "with_it": 4.29}, "d_band_centre_of_the_bonded_atoms_when_clean_eV": -1.46, "largest_move_of_a_slab_atom_Å": 0.12, "wavenumbers_cm-1": "21i 46 60 72 96 104 108 124 134 139 148 165 168 172 192 198 210 252 259 268 280 289 296 299 325 339 346 351 375 379 390 412 429 467 475 484 495 512 526 532 541 550 613 631 634 715 807 810 920 988 997 1001 1011 1036 1061 1069 1073 1084 1096 1105 1109 1118 1121 1135 1186 1310 1336 1341 1354 1373 1381 1393 1395 1400 1407 1408 1412 1421 1425 1433 1438 1439 1442 1560 1920 2766 2883 2885 2894 2897 2944 2945 2963 2963 2968 2991 3007 3008 3017 3037 3054 3058", "structure_Å": "Ru1 0.00 0.00 2.28; C2 3.46 -4.37 2.05; H3 4.19 -3.73 2.58; H4 3.27 -5.29 2.61; N5 2.23 -3.64 1.73; C6 1.21 -3.40 2.61; C7 1.32 -3.90 4.02; H8 0.76 -4.85 4.14; H9 2.37 -4.10 4.29; H10 0.90 -3.17 4.72; N11 0.12 -2.75 2.18; C12 -1.11 -3.02 2.95; H13 -1.34 -4.10 2.92; H14 -1.95 -2.49 2.48; H15 -1.04 -2.69 4.00; C16 3.12 -0.34 2.82; H17 3.12 -0.03 3.88; H18 3.03 -1.43 2.75; H19 4.12 -0.05 2.40; N20 2.03 0.29 2.09; C21 1.99 1.76 2.09; C22 2.76 2.46 3.18; H23 2.42 2.14 4.19; H24 3.83 2.26 3.09; H25 2.63 3.55 3.10; N26 0.51 1.98 2.08; C27 -0.04 2.97 3.01; H28 0.33 3.98 2.77; H29 0.21 2.72 4.06; H30 -1.13 2.97 2.90; C31 -1.99 0.04 1.94; O32 -3.14 0.06 2.33; C33 -0.21 -0.13 4.14; O34 -0.37 -0.26 5.29; Ru(s) -1.32 -0.19 0.02; Ru(s) 0.09 2.21 0.04; Ru(s) 1.51 -0.19 0.08; Ru(s) 4.17 -4.86 0.08; Ru(s) 1.43 -4.84 0.02; Ru(s) 2.76 -2.55 -0.01; Ru(s) 0.03 -2.53 0.05; Ru(s) 2.76 2.20 0.08"}}, "notes": ["Whatever has over nine atoms other than H is in a wider cell than the rest. Each energy is taken against its own cell's clean slab.", "Another path has a saddle in rev-vdW-DF2, at +0.19 eV from this top."], "notes_on_the_results": {"doubts": ["Ru(Me-amd)(CO)2* has a ligand that touches its Ru only by another atom than the usual C, which is 2.67 Å away."]}, "run_times": ["a search for a fragment's poses with the learned potential PET-MAD (134 atoms): 653 s on 16 vCPUs (AMD EPYC).", "a search for a step's saddles with the learned potential PET-MAD, 2 runs (134 atoms): 1,681 to 2,298 s each on 16 vCPUs (AMD EPYC, Intel Xeon).", "rev-vdW-DF2 search for a saddle and its ends in our DFT code, with the learned potential PET-MAD choosing the steps, 2 runs (134 atoms): 1,708 to 8,011 s each on 16 vCPUs (AMD EPYC, Intel Xeon).", "rev-vdW-DF2 relaxation of a slab in our DFT code (100 atoms): 82 s on 16 vCPUs (AMD EPYC).", "rev-vdW-DF2 single point on a slab in our DFT code, with a search for lower electronic states, 3 runs (100 to 134 atoms): 47 to 989 s each on 16 vCPUs (AMD EPYC).", "r²SCAN+rVV10 single point on a slab in our DFT code, with a search for lower electronic states, 2 runs (100 to 134 atoms): 266 to 468 s each on 16 vCPUs (AMD EPYC).", "optB88-vdW single point on a slab in our DFT code, with a search for lower electronic states, 2 runs (100 to 134 atoms): 78 to 124 s each on 16 vCPUs (AMD EPYC).", "RPBE single point on a slab in our DFT code, with a search for lower electronic states, 2 runs (100 to 134 atoms): 54 to 87 s each on 16 vCPUs (AMD EPYC).", "searches for saddles and their ends with a learned potential, and not DFT (134 atoms): 30 s on one shared H100.", "rev-vdW-DF2 force constants of an adsorbate by finite differences in our DFT code, 6 runs (134 atoms): 956 to 1,478 s each on 16 vCPUs (AMD EPYC)."]}